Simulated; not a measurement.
{"material": "amorphous Ge₂₅Se₅₀Te₂₅", "nominal_atomic_percent": {"Ge": 25.0, "Se": 50.0, "Te": 25.0}, "how_its_cells_were_made": "A learned potential (a NEP) cooled 6 melts of about 100 atoms (starting temperature 1200 K) at 0.7 K/ps, under 0.3 GPa, and another, PET-MAD, annealed them. VASP, in r²SCAN+rVV10 without spin, then relaxed each glass's atoms and volume at 0 K. The melts were cooled under a load, which was chosen to bring six trial glasses near their measured densities. So fast a quench leaves more disorder than a real glass has, and the composition may really crystallise or unmix.", "cell": "Number 1 of 6. One cell's values scatter about the glass's.", "atoms_in_the_cell": {"Ge": 25, "Se": 50, "Te": 25}, "structure": {"method": "A learned potential's quench, last relaxed in r²SCAN+rVV10 by our DFT code.", "cubic_cell_side_angstrom": 14.586, "positions_angstrom": {"Ge": [[13.95, 0.55, 7.37], [12.85, 13.87, 10.03], [9.01, 14.09, 4.55], [4.48, 3.66, 6.3], [5.0, 1.15, 8.05], [12.35, 10.5, 10.53], [9.98, 8.61, 12.92], [4.81, 12.36, 0.76], [3.91, 8.0, 13.39], [1.52, 14.28, 14.56], [7.17, 11.73, 6.85], [9.3, 2.21, 2.16], [11.08, 4.97, 7.57], [2.79, 5.76, 13.61], [11.36, 2.16, 5.11], [1.64, 5.9, 7.31], [2.8, 8.48, 9.7], [5.7, 3.81, 12.81], [0.43, 5.93, 10.83], [8.19, 13.36, 1.17], [3.65, 9.4, 2.27], [7.31, 7.2, 12.55], [2.83, 9.01, 5.74], [5.64, 7.06, 4.33], [4.33, 12.28, 8.01]], "Se": [[2.19, 4.09, 5.84], [8.23, 9.1, 11.39], [4.91, 1.4, 5.7], [9.88, 0.42, 0.72], [8.29, 3.98, 0.94], [12.27, 8.79, 12.26], [8.68, 13.57, 6.84], [4.38, 2.16, 11.67], [7.53, 7.76, 3.09], [0.86, 8.26, 11.02], [14.06, 12.07, 11.06], [11.35, 14.46, 4.46], [4.59, 3.42, 8.66], [10.67, 7.75, 8.7], [5.13, 12.46, 5.79], [10.27, 11.59, 10.36], [3.31, 14.24, 8.87], [8.18, 9.79, 6.04], [5.24, 11.87, 13.04], [3.55, 6.55, 8.56], [5.97, 5.69, 11.26], [0.85, 7.65, 5.93], [2.15, 14.21, 12.28], [2.19, 10.39, 3.91], [5.19, 8.69, 6.0], [9.39, 6.34, 13.35], [7.82, 1.48, 3.86], [14.46, 5.1, 8.68], [6.16, 4.85, 5.04], [13.51, 2.55, 6.04], [5.63, 10.69, 2.29], [4.51, 9.05, 11.23], [14.33, 1.13, 9.66], [7.08, 0.67, 9.1], [6.02, 14.34, 1.27], [6.06, 8.0, 14.39], [11.27, 3.33, 2.99], [13.09, 9.5, 8.52], [9.69, 3.01, 6.51], [8.36, 11.88, 13.95], [2.58, 12.75, 1.47], [6.25, 11.42, 9.08], [8.61, 12.19, 3.21], [3.81, 7.08, 2.81], [4.49, 4.52, 0.13], [2.58, 9.49, 0.14], [2.27, 4.64, 11.58], [2.2, 1.91, 0.49], [12.17, 13.59, 7.74], [1.22, 14.08, 6.27]], "Te": [[12.5, 6.23, 5.51], [13.57, 14.33, 0.53], [6.02, 0.24, 11.37], [0.63, 6.02, 0.45], [10.68, 2.55, 9.45], [10.76, 13.94, 11.63], [8.63, 6.18, 8.05], [10.7, 9.93, 7.27], [1.42, 4.85, 2.82], [9.61, 9.74, 0.7], [8.53, 4.2, 10.06], [2.25, 10.54, 7.96], [11.3, 8.54, 4.69], [0.05, 13.76, 4.03], [13.81, 10.38, 1.98], [11.09, 7.31, 1.88], [0.53, 2.29, 2.43], [2.89, 11.81, 11.99], [13.7, 2.99, 12.95], [9.21, 5.77, 3.29], [13.19, 11.34, 4.49], [12.86, 5.53, 12.16], [11.1, 2.32, 12.28], [7.72, 2.39, 13.45], [12.23, 11.86, 0.34]]}}, "density": {"method": "The volume that VASP's r²SCAN+rVV10 gave after the learned potential's quench.", "known_error": "It was about 4% under the measured density in 32 chalcogenide glasses and films.", "g_per_cm3": 4.79}, "thermal_conductivity": {"method": "Calculated by the harmonic theory of Allen and Feldman, in r²SCAN+rVV10 without spin, by our plane-wave PAW DFT code. That relaxed the cell's atoms again at its volume, to 0.003 eV/Å, and found its force constants by perturbation theory, at 300 eV and Γ. They were interpolated to 4×4×4 wavevectors, with the long-ranged forces of the Born charges. A mode's diffusivity sums its couplings to the others by the heat flux, and we gave that sum's delta function a Gaussian's standard deviation of 0.35 meV, which is four spacings of the lower half of the modes. The modes have Bose–Einstein statistics, and the structure is frozen at every temperature. Anharmonicity, the long free paths of sound waves, any electrons' heat and a film's interfaces are left out.", "known_error": "It usually reads low, and it failed its check on changes. For about 35 chalcogenide glasses and films at room temperature, it gave a median of about 0.75 of the measured value, and 0.6 to 1.15 for eight in ten. Most bulk selenides read about 0.7, as did Ge₂Sb₂Te₅, the best-measured film, while one laboratory's films and two Te-rich glasses mostly read high. It followed the changes among bulk Ge–Ga–Se glasses, but among like tellurides it did worse than assuming none. Other temperatures are unchecked, and many such glasses soften or crystallise below 600 K.", "at_300_k_w_per_m_k": 0.148, "along_x_y_and_z_at_300_k_w_per_m_k": [0.116, 0.174, 0.155], "by_temperature_w_per_m_k": {"100 K": 0.135, "150 K": 0.142, "200 K": 0.146, "250 K": 0.147, "300 K": 0.148, "400 K": 0.149, "500 K": 0.15, "600 K": 0.15}}, "dielectric_response": {"method": "Perturbation theory in r²SCAN+rVV10 by our DFT code, on one shifted k-point, with the ions' part from the harmonic modes at Γ. One soft mode can dominate that part in a cell.", "known_error": "These weren't checked against measurements, and defect levels in a quenched cell's gap can inflate them. In 99 chalcogenide cells the electronic constant was a median 6% above that of a method in VASP, and the static one 9%. In this cell, the program warned that the k-points may be too few for this response.", "electronic_dielectric_constant": 9.86, "static_dielectric_constant": 17.1, "mean_born_charges_e": {"Ge": 2.52, "Se": -1.35, "Te": 0.18}}, "run_times": ["r²SCAN+rVV10 relaxation, perturbation theory with a field and Allen–Feldman sums in our DFT code (100 atoms): 990 s on 16 vCPUs (AMD EPYC)."]}